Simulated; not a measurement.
{"formula": "C6H2Cl4", "space_group": "P2_1/c", "property": "relaxed structure and formation energy", "method": {"name": "r²SCAN+rVV10", "program": "dft", "known_error": "On molecular and organic crystals with hydrogen in our tests, none with a Hubbard U, it put 14 formation energies 0.1 eV per atom below their measured enthalpies, and made volumes 5% too small, on average. Its competing phases and elements may have used any of our builds. Put on one zero, their energies agreed within 0.13 meV per atom in nine of ten, but about one magnetic run in fifty ended in another state."}, "notes": ["A learned potential took the relaxation's first steps, and DFT finished it. No distortion of lower symmetry was looked for, except any that an order of spins or orbitals brings, so the crystal may be unstable against one.", "The hull is built from a list of measured and predicted phases of these elements, in the same method. Most of those were relaxed by a learned potential and then loosely by DFT, which in a few left the potential's cell as it was.", "The cohesive energy is relative to free atoms, and not to free molecules.", "An organic compound can lie far above the hull and still keep, since its bonds change only over high barriers.", "The groups are judged by their atoms' distances, and leave out bonds to metals.", "A label such as C1 counts that element's sites, in the structure's order.", "The formation energy is relative to graphite, H₂ molecules and Cl₂ molecules.", "In a crystal of molecules, the gap in r²SCAN+rVV10 was typically 35 to 45% narrower than by G₀W₀ in our tests."], "values": {"formation_energy_eV_per_atom": -0.107, "energy_above_hull_meV_per_atom": 170, "cohesive_energy_eV_per_atom": 4.79, "band_gap_eV": 3.81, "gap_is_direct": true, "least_direct_gap_eV": 3.81, "density_g_per_cm3": 1.96, "volume_Å3_per_atom": 15.25, "magnetic_order": "none", "covalent_groups_of_non_metals_per_formula_unit": {"C6H2Cl4": 1}, "dimensions_of_bonding": 0, "is_polar": false, "nearest_neighbours_Å": {"C–H": 1.08, "C–C": 1.38, "C–Cl": 1.71}, "neighbours": {"C1, C3, C5 and C6": "2 C at 1.39 to 1.40 Å (119 to 120° apart) and 1 Cl at 1.71 to 1.72 Å", "C2 and C4": "1 H at 1.08 Å and 2 C at 1.38 to 1.39 Å (C–C–C 120°)", "H1 and H2": "1 C at 1.08 Å", "Cl1, Cl2, Cl3 and Cl4": "1 C at 1.71 to 1.72 Å"}, "lowest_mixture_of_other_formulas": [{"formula": "C", "share_of_atoms": 0.444}, {"formula": "HCl", "space_group": "Cmc2_1", "share_of_atoms": 0.333, "formation_energy_eV_per_atom": -0.632, "structure_is_from": "the Materials Project"}, {"formula": "C2Cl6", "space_group": "Pnma", "share_of_atoms": 0.222, "formation_energy_eV_per_atom": -0.301, "structure_is_from": "the Materials Project"}], "energy_above_that_mixture_meV_per_atom": 170}, "measured": ["Measured at 270 K: a = 3.868 Å, b = 14.977 Å, c = 13.476 Å and β = 90.38° (Bujak, Acta Crystallographica B, 2018; COD 2108288). The relaxed volume is 6.2% smaller. In the measured cell, the relaxed fractional coordinates put every atom but H within 0.07 Å of its measured place, and every H within 0.23 Å. A measured place of H is often rough, above all where it was found with X-rays, which hardly see H and put it too near the atom that it is bonded to.", "Measured: volume 16.26 Å³/atom (270 K, diffraction)."], "structure": {"cell": {"a": 3.755, "b": 14.812, "c": 13.16, "beta": 89.09}, "sites": [["C", "4e", 0.0961, 0.126, 0.1963], ["C", "4e", 0.1386, 0.2158, 0.1683], ["C", "4e", 0.1988, 0.0969, 0.2925], ["C", "4e", 0.2822, 0.2231, 0.736], ["C", "4e", 0.3437, 0.1588, 0.361], ["C", "4e", 0.3834, 0.249, 0.332], ["H", "4e", 0.0592, 0.2372, 0.0934], ["H", "4e", 0.3172, 0.153, 0.7151], ["Cl", "4e", 0.0794, 0.5504, 0.3885], ["Cl", "4e", 0.1444, 0.5139, 0.827], ["Cl", "4e", 0.4432, 0.6732, 0.5852], ["Cl", "4e", 0.475, 0.1227, 0.4784]], "relaxed_in": "r²SCAN+rVV10", "before_relaxation": {"source": "a measured one from the Crystallography Open Database", "space_group": "P2_1/c", "cell": {"a": 3.868, "b": 14.977, "c": 13.476, "beta": 90.38}, "sites": [["C", "4e", 0.0945, 0.1252, 0.1989], ["C", "4e", 0.1325, 0.2136, 0.1707], ["C", "4e", 0.1915, 0.0984, 0.2934], ["C", "4e", 0.2715, 0.2259, 0.7375], ["C", "4e", 0.3365, 0.1595, 0.3595], ["C", "4e", 0.3745, 0.2474, 0.331], ["H", "4e", 0.0653, 0.2321, 0.1076], ["H", "4e", 0.2958, 0.1664, 0.7191], ["Cl", "4e", 0.0782, 0.5493, 0.384], ["Cl", "4e", 0.1409, 0.5114, 0.8291], ["Cl", "4e", 0.4533, 0.6747, 0.5886], ["Cl", "4e", 0.4639, 0.1255, 0.476]]}}, "notes_on_the_results": {"notes": ["Its volume ends 6% smaller than in the measured structure from which it began. The calculation leaves out thermal and zero-point expansion.", "The strongest bonds, judged by their lengths, form separate C₆H₂Cl₄ groups, and the shortest contact between those is H–Cl at 2.75 Å. Between atoms other than H it is Cl–Cl at 3.34 Å.", "Another structure of this formula, in space group P2_1/c too, made of separate C₆H₂Cl₄ molecules whose atoms are bonded differently, lies 11 meV per atom below the crystal. That structure has a formation energy of −0.118 eV per atom and 15.1 Å³ per atom, and is listed with 24 atoms in its primitive cell. On its own mesh of k-points, that structure's gap is 3.7 eV in r²SCAN+rVV10.", "No moments survive from a start with parallel spins.", "The band gap is direct, at the zone-boundary point k = (0.5, 0, 0). The valence bands are as high at a point near k = (0.43, 0, −0.23), to within 0.01 eV. Here k is in the reciprocal axes of the conventional cell."]}, "run_times": {"relaxation_and_ground_state": ["The learned potential PET-MAD, first guess at the structure, which DFT may not use (48 atoms): 23 s on 4 vCPUs (AMD EPYC).", "r²SCAN+rVV10 single point (48 atoms, 12 k-points, spin-polarised): 24 s on 16 vCPUs (Intel Xeon).", "r²SCAN+rVV10 relaxation, 2 runs (48 atoms): 35 s (56 k-points, 2 steps) and 58 s (12 k-points, 9 steps) on 16 vCPUs (Intel Xeon).", "r²SCAN+rVV10 single point with band energies, 3 runs (48 atoms, 12 k-points): from 14 s (bands at 14 k-points) to 37 s (bands at 36 k-points) on 16 vCPUs, summing to 83 s.", "Together these used 55 vCPU-minutes."]}}